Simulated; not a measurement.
{"formula": "RaLaFeO4", "space_group": "I4mm", "property": "effective masses", "method": {"name": "r²SCAN+U without spin–orbit coupling or phonons, as the bare bands' conductivity masses, averaged over each edge's carriers at 300 K", "program": "The DFT code and BoltzTraP2 26.3.1", "known_error": "We have no test on magnets or on bands as narrow as its electrons', whose masses depend strongly on the functional and the U, and whose real carriers often hop as small polarons."}, "notes": ["A carrier's mass is the harmonic mean over directions.", "The distance to the next band is the least at one k-point, among the states within 0.1 eV of the edge.", "The masses are averaged over magnetic domains.", "Spin–orbit coupling on its heavy atoms can change the masses markedly.", "The moments are held in their order, which a real crystal may have lost at 300 K. Another order, even of nearly the same energy, can halve or double a heavy mass.", "Values are capped at 50 mₑ. A heavier mass is only rough, and the interpolation's noise can make it far too light.", "These masses can depend strongly on the U, and with the same U two codes differed by a quarter in one of our tests. Real carriers in such a crystal may hop as small polarons, which are left out.", "The remaining notes are on the crystal's structure and ground state.", "Nearly all the compounds of Ra from which the hull is built are copies of like elements' compounds, so a missing competing phase is likelier than usual.", "In our tests on oxides, the gap in r²SCAN with a U missed measured ones by 0.5 eV on average, and was about as often too wide as too narrow.", "r²SCAN+U can choose the wrong magnetic order, or give one to a crystal that really has none."], "structure": {"cell": {"a": 3.935, "c": 14.015}, "sites": [["Ra", "2a", 0, 0, 0], ["La", "2a", 0, 0, 0.2852], ["Fe", "2a", 0, 0, 0.6674], ["O", "2a", 0, 0, 0.4442], ["O", "2a", 0, 0, 0.8047], ["O", "4b", 0, 0.5, 0.1583]], "relaxed_in": "r²SCAN+U (U = 2.5 eV on Fe)", "starting_structure": "a guess, made by putting other elements into another crystal's structure, with its cell estimated from like compounds, by learned potentials and a fit to DFT's volumes"}, "values": {"electron_mass_mₑ": 28, "electron_masses_by_direction_mₑ": {"in the ab plane": 26, "along c": 34}, "electron_density_of_states_mass_mₑ": 29, "effective_density_of_conduction_states_at_300_K_per_cm3": 3.8e+21, "distance_to_the_next_conduction_band_of_its_spin_eV": 0.0, "hole_mass_mₑ": 0.83, "hole_masses_by_direction_mₑ": {"in the ab plane": 0.55, "along c": "over 50"}, "hole_density_of_states_mass_mₑ": 3.4, "effective_density_of_valence_states_at_300_K_per_cm3": 1.6e+20, "distance_to_the_next_valence_band_of_its_spin_eV": 0.3}, "ground_state": {"method": "r²SCAN+U", "program": "dft", "energy_above_hull_meV_per_atom": 46, "magnetic_order": "antiferromagnetic"}, "notes_on_the_results": {"notes": ["Holes: 0.55 mₑ in the ab plane and 2300 along c, with a harmonic mean of 0.83. Their density-of-states mass, with all bands and valleys, is 3.44 mₑ. At the edge's own wavevector, the next band of its spin lies 0.63 eV lower. Among the states within 0.1 eV of the edge, that vertical distance falls to about 0.30 eV.", "The magnetic cell is twice as large as the crystal's primitive cell. That folds the bands, so the next band can be the same one, brought from another wavevector."]}, "run_times": {"this_property": ["r²SCAN+U single point with band energies, 6 runs (14 atoms, 200 k-points, spin-polarised): from 29 s (bands at 2 k-points) to 3.1 min (bands at 287 k-points) on 16 vCPUs (Intel Xeon), summing to 12 min.", "BoltzTraP2, band interpolation and Boltzmann transport (14 atoms, 12 bands, 561 irreducible k-points): 8 s on 4 vCPUs (Intel Xeon).", "Together these used 3.1 vCPU-hours."]}}